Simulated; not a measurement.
{"formula": "SmPS", "space_group": "Pnma", "property": "effective masses", "method": {"name": "r²SCAN without spin–orbit coupling or phonons, as the bare bands' conductivity masses, averaged over each edge's carriers at 300 K", "program": "Our DFT code and BoltzTraP2 26.3.1", "known_error": "We have no test with 4f electrons in the core, and in our tests against HSE06 with spin–orbit coupling, r²SCAN's mean masses were 8% off for the electrons of 12 semiconductors and 13% off for the holes of nine, which were mostly too light."}, "notes": ["A carrier's mass is the harmonic mean over directions.", "The distance to the next band is the least at one k-point, among the states within 0.1 eV of the edge.", "Real 4f levels, which are left out, can lie within the gap, and then take the place of a band edge.", "Coordinates of k are in the reciprocal axes of the conventional cell.", "The remaining notes are on the crystal's structure and ground state.", "Sm is calculated as trivalent, with its 4f electrons held in the core, so their moment and levels are left out. Its PAW file is pslibrary's, regenerated with an added f projector that was set by agreement with VASP.", "Sm's empty 4f level may really lie below the conduction band, and narrow the gap."], "caution": "The crystal's structure or ground state is in some doubt; see the notes after the results.", "structure": {"cell": {"a": 5.498, "b": 5.44, "c": 16.996}, "sites": [["Sm", "4c", 0.0151, 0.25, 0.1475], ["Sm", "4c", 0.4839, 0.25, 0.8623], ["P", "8d", 0.1988, 0.5424, 0.9972], ["S", "4c", 0.0112, 0.25, 0.3169], ["S", "4c", 0.4852, 0.25, 0.6892]], "relaxed_in": "r²SCAN", "starting_structure": "a calculated one from the Materials Project"}, "values": {"electron_mass_mₑ": 0.33, "electron_masses_by_direction_mₑ": {"along a": 0.29, "along b": 0.3, "along c": 0.42}, "electron_density_of_states_mass_mₑ": 0.33, "effective_density_of_conduction_states_at_300_K_per_cm3": 4.8e+18, "conduction_bottom_at": "Γ", "distance_to_the_next_conduction_band_eV": 0.35, "hole_mass_mₑ": 1.9, "hole_masses_by_direction_mₑ": {"along a": 1.6, "along c": 2.0, "along b": 2.4}, "hole_density_of_states_mass_mₑ": 2.7, "effective_density_of_valence_states_at_300_K_per_cm3": 1.1e+20, "valence_top_at": "near k = (0.35, 0, 0)", "distance_to_the_next_valence_band_eV": 0.0}, "ground_state": {"method": "r²SCAN", "program": "our DFT code", "energy_above_hull_meV_per_atom": 0, "magnetic_order_without_4f_moments": "none"}, "notes_on_the_results": {"notes": ["The remaining notes are on the crystal's structure and ground state.", "Learned potentials relaxed some other structures of this formula and put them higher, and DFT didn't calculate them, so one may still be lower.", "At its size, the gap in r²SCAN is typically 20 to 40% too narrow, by our tests, and can be under half the real one."]}, "run_times": {"this_property": ["Our DFT code, r²SCAN single point with band energies, 6 runs (24 atoms, 50 k-points): from 13 s (bands at 32 k-points) to 67 s (bands at 320 k-points) on 16 vCPUs (AMD EPYC), summing to 3.8 min.", "BoltzTraP2, band interpolation and Boltzmann transport (24 atoms, 6 bands, 557 irreducible k-points): 11 s on 4 vCPUs (Intel Xeon).", "Together these used 61 vCPU-minutes."]}}